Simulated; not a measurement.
{"formula": "CoW2Cl10", "space_group": "Cc", "property": "one free layer's structure and bands, and the energy to peel it off the crystal", "method": {"name": "r²SCAN+U+rVV10 (U = 2.3 eV on Co and 3 eV on W), with HSE06 for the gap that is marked so", "program": "dft", "known_error": "Layers with moments or a Hubbard U are all but untested against measurement, and in our tests of r²SCAN+rVV10 on others its exfoliation energies lay within the wide scatter of measurements for three crystals and 35% under the one measurement for a fourth, the gaps of 11 monolayers were on average a fifth narrower than tunnelling spectra give on a substrate (which itself narrows them), and the ionisation energies of three dichalcogenides were within 0.15 eV of the usual values on a substrate, so that with the narrow gaps their affinities came out 0.4 to 0.6 eV too large, while wide-gap BN's ionisation energy was 1.5 eV too small. Those tests were all without HSE06."}, "notes": ["Those differ slightly, which adds to the error of any difference between the runs, and can by itself fail a check.", "The layer is polar, so its ionisation energies and affinities are for its lower face and then its upper one, by the heights in its structure.", "The layer's gap and levels depend on the Hubbard U, and on the program: in our tests on three such layers, two programs' gaps differed by 0.03 to 0.5 eV.", "The layer's other figures leave out spin–orbit coupling.", "The free layer keeps the order of spins that it has within the crystal, and no other was tried.", "The shortest contact between the crystal's layers is Cl–Cl.", "The layer was relaxed with about 14 Å of vacuum between its images, keeping its symmetry, and wasn't tested for distortions or unstable vibrations. Its cell is converged to about 0.3% by its stress, with any steps made between relaxations in fixed cells.", "The space group and the ground state are the bulk crystal's, as are the sizes of the errors in the later notes, though their warnings about the method hold for the layer too.", "The remaining notes are on the crystal's structure and ground state.", "The magnetic orders were compared without spin–orbit coupling, which is strong on W, and can change which is lowest.", "r²SCAN+U+rVV10 can choose the wrong magnetic order, or give one to a crystal that really has none.", "With a U, an order of the d orbitals can distort a crystal far more than it really does."], "caution": "Some of these results are doubtful; see the notes after them.", "structure": {"free_layer": {"layer_group_in_its_standard_setting": "p1", "cell": {"a": 6.179, "b": 9.435, "gamma": 108.99}, "columns": ["element", "x", "y", "height_Å", "moment_within_its_sphere_μB"], "atoms": [["Co", 0.948, 0.0801, 0.023, 2.63], ["W", 0.3561, 0.9034, -0.001, -1.86], ["W", 0.1507, 0.4907, 0.005, -0.66], ["Cl", 0.0389, 0.9091, -1.448, 0.02], ["Cl", 0.6327, 0.0877, -1.373, 0.02], ["Cl", 0.4087, 0.6904, -1.338, -0.01], ["Cl", 0.2145, 0.3051, -1.337, 0.01], ["Cl", 0.859, 0.5017, -1.318, 0.04], ["Cl", 0.4529, 0.5025, 1.335, 0.04], ["Cl", 0.0908, 0.691, 1.343, -0.01], ["Cl", 0.9025, 0.3048, 1.349, 0.01], ["Cl", 0.2706, 0.0911, 1.381, 0.02], ["Cl", 0.6783, 0.9089, 1.448, 0.03]], "relaxed_in": "r²SCAN+U+rVV10 (U = 2.3 eV on Co and 3 eV on W)"}, "bulk_crystal": {"cell": {"a": 6.169, "b": 17.815, "c": 11.764, "beta": 101.45}, "sites": [["Co", "4a", 0, 0.0404, 0], ["W", "4a", 0.0034, 0.2452, 0.0012], ["W", "4a", 0.0045, 0.4516, 0.0019], ["Cl", "4a", 0.1123, 0.1524, 0.8833], ["Cl", "4a", 0.1165, 0.3452, 0.8838], ["Cl", "4a", 0.1359, 0.0466, 0.3784], ["Cl", "4a", 0.1365, 0.4533, 0.3837], ["Cl", "4a", 0.1605, 0.2486, 0.388], ["Cl", "4a", 0.3468, 0.2506, 0.1142], ["Cl", "4a", 0.3669, 0.045, 0.1197], ["Cl", "4a", 0.3739, 0.4533, 0.1253], ["Cl", "4a", 0.3921, 0.1549, 0.6192], ["Cl", "4a", 0.3931, 0.3473, 0.619]], "relaxed_in": "r²SCAN+U+rVV10 (U = 2.3 eV on Co and 3 eV on W)", "starting_structure": "a calculated one from the Materials Project"}}, "values": {"exfoliation_energy_meV_per_Å2": 12.3, "exfoliation_energy_meV_per_atom": 52, "exfoliation_energy_from_a_better_stacking_meV_per_Å2": 12.9, "layer_band_gap_eV": 0.76, "layer_gap_is_direct": true, "layer_valence_top_at": "Γ", "layer_conduction_bottom_at": "Γ", "layer_band_gap_hse06_eV": 0.58, "layer_band_gap_with_spin_orbit_eV": 0.64, "layer_ionisation_energy_eV": [6.77, 6.75], "layer_electron_affinity_eV": [6.01, 5.99], "layer_step_in_vacuum_level_eV": 0.02, "layer_magnetic_order": "ferrimagnetic", "layer_net_moment_μB_per_formula_unit": 1.0, "layer_thickness_between_outermost_nuclei_Å": 2.9, "layer_strain_when_freed_percent": {"least": 0.1, "greatest": 0.3}, "layer_spacing_in_the_crystal_Å": 5.76, "shortest_contact_between_layers_Å": 3.51}, "ground_state": {"method": "r²SCAN+U+rVV10", "program": "dft", "energy_above_hull_meV_per_atom": 18, "magnetic_order": "ferrimagnetic", "kind_of_order_is_decided_in_this_method": false}, "notes_on_the_results": {"notes": ["By an estimate from runs of rigid layers, the crystal would gain 0.6 meV/Å² by sliding its layers to another stacking.", "Where the edges lie is less sure than the gap, since other valleys may come close.", "In HSE06, by the DFT code, at the same positions and without spin–orbit coupling or a dipole correction, the layer's gap is 0.58 eV. HSE06 was started in more than one way, since it can stay in whichever state of an open shell it begins with. The run that is given began from the ground state's own filling of the orbitals, with a U on the d or f orbitals in its semilocal first stage alone. It ends 1.7 meV per atom below the state that HSE06 reaches from r²SCAN+U+rVV10's moments alone, on the same structure, though in another build of the DFT code. The crystal's gap in HSE06 is 0.39 eV.", "In the DFT code's r²SCAN+U+rVV10, with no dipole correction, the layer's gap is 0.64 eV with spin–orbit coupling and 0.76 eV without. The run with the coupling was started with the spins along the layer's normal.", "Its electrons with a Hubbard U keep the orbitals that they fill in the crystal.", "The remaining notes are on the crystal's structure and ground state.", "The crystal's relaxation moved far from the starting structure.", "The crystal's structure is within 0.1 Å of space group C2/c.", "The crystal's relaxation began in space group C2/c with 26 atoms in the primitive cell, and didn't keep that symmetry.", "The magnetic order is undecided, since the lowest states are too close to rank with confidence.", "A U works against bonds between atoms of Mo or W, and favours moments in their place. In this crystal, atoms of Mo or W have moments, and their polyhedra share edges or faces. Not all such neighbours really bond. But if these do, their moments, their couplings and the gap may be false, and a form with shorter bonds may be more stable.", "The gap in r²SCAN+U+rVV10 may be too narrow, but a U on Mo or W can also open a gap in a crystal that is really a metal."]}, "run_times": {"this_property": ["r²SCAN+U+rVV10 single point, 10 runs (spin-polarised): from 26 s (13 atoms, 20 k-points, cell with vacuum) to 2.0 min (26 atoms, 100 k-points) on 16 vCPUs (AMD EPYC), summing to 15 min.", "r²SCAN+U+rVV10 relaxation in a fixed cell, 5 runs (13 atoms, 25 k-points, spin-polarised, cell with vacuum): from 39 s (5 steps) to 57 s (7 steps) on 16 vCPUs (AMD EPYC), summing to 4.0 min.", "r²SCAN+U+rVV10 single point with band energies, 5 runs (13 atoms, spin-polarised, cell with vacuum): from 33 s (16 k-points, bands at 19 k-points) to 95 s (20 k-points, bands at 109 k-points) on 16 vCPUs (AMD EPYC), summing to 6.2 min.", "HSE06 single point with band energies, 2 runs (bands at 6 k-points, spin-polarised): 97 s (13 atoms, 6 k-points, cell with vacuum) and 2.2 min (26 atoms, 20 k-points) on 32 vCPUs (AMD EPYC).", "PBEsol+U single point, 8 runs (spin-polarised): from 14 s (13 atoms, 6 k-points, cell with vacuum) to 44 s (26 atoms, 5 k-points) on 4 vCPUs (AMD EPYC), summing to 3.7 min.", "PBEsol+U search for the lowest filling of the orbitals, 2 runs (spin-polarised, light settings): 3.4 min (13 atoms, 6 k-points, cell with vacuum) and 3.6 min (26 atoms, 5 k-points) on 4 vCPUs (AMD EPYC).", "HSE06 single point with band energies, 2 runs (bands at 6 k-points, spin-polarised): 12 min (13 atoms, 6 k-points, cell with vacuum) and 18 min (26 atoms, 20 k-points) on 32 vCPUs (AMD EPYC).", "HSE06 single point with band energies, 2 runs (bands at 6 k-points, spin-polarised): 17 min (13 atoms, 6 k-points, cell with vacuum) and 18 min (26 atoms, 20 k-points) on 60 vCPUs (Intel Xeon).", "r²SCAN+U+rVV10+SOC single point with band energies, 2 runs (13 atoms, 16 k-points, cell with vacuum): 6.5 min (bands at 19 k-points) and 7.6 min (with a search for the band edges over many further k-points) on 16 vCPUs (AMD EPYC).", "Together these used 63 vCPU-hours."]}}